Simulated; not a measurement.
{"series": "X• + H₂ → X–H + H (X is the site's own atom), at the dangling bond that H174 leaves in a stack of Si₃N₄ on the polar faces of Al₀.₂₅Ga₀.₇₅N, and in stacks of the same bonding, by the channel's share of Al", "what_changes": "the channel's share of Al", "about": "These values are gathered from the members' own records, and the series may have further members that aren't given here. A pair of members is compared in the methods that have both. The methods disagree on it if two put it in opposite orders, each by more than any stated margin, and it's otherwise too close to tell if one is within that margin. Signs are counted likewise. A percentage is null where the mean size is within the margin. Agreement between methods doesn't show that they're right.", "quantities": [{"quantity": "the barrier from the start, in eV", "methods_and_checks": ["Plane-wave PAW DFT, with waves that fade out about a cutoff of 510 eV and end at 561, the one k-point (¼, ¼, ¼) and 0.01 eV of Gaussian smearing. A learned potential proposed each route, and r²SCAN and HSE06 each relaxed its ends and its elastic band, unless a member's note says otherwise. The other hybrids are single points on HSE06's path, and the other functionals on r²SCAN's. Each member has its own lowest route, so the partner atoms can differ, as well as what the series changes. A route has a start and an end. Each is this route's own local minimum, with the reactants or the products side by side, and their lowest form can lie well under it. A site alone was relaxed once from the clean stack's structure, with no search for lower forms. Against 10 measured activation energies of H₂'s reaction with dangling bonds and of the H's loss, with zero-point terms, HSE06 was 0.35 eV off on average (16% of their size). That missed our marks, but beat predicting no change between like cases. The others' mean misses were: HISS 0.36 eV (17%), r²SCAN 0.39 eV (18%). At the Si and Ge of a channel, its barriers counted from H₂ in the gas were on average 0.33 eV too low (21%), and its energies to free an H atom 0.48 eV too high (18%). Some of the measured barriers count from H₂ dissolved in the oxide, which could move that first error by 0.1 eV (6%) either way. Those are all in Si, SiGe, SiC or SiO₂, and no other material's, passivant's or step's energy was checked."], "members": [{"member": "0%: a dangling bond on N, backed by three Ga, with GaN", "note": "In HSE06 and r²SCAN the H that is given off ends bonded to Si230, and not as a free atom. In HSE06 and r²SCAN the start lies under 0.03 eV below the top, and so is hardly a minimum.", "HSE06": 0.02, "HISS": 0.09, "LC-ωPBE": 0.09, "r²SCAN": 0.01, "r²SCAN+rVV10": 0.01, "RPBE": 0.0}, {"member": "25%: a dangling bond on N, backed by three Ga, with Al₀.₂₅Ga₀.₇₅N", "note": "In HSE06 and r²SCAN the H that is given off ends bonded to Si230, and not as a free atom. In HSE06 and r²SCAN the start lies under 0.03 eV below the top, and so is hardly a minimum.", "HSE06": 0.03, "HISS": 0.1, "LC-ωPBE": 0.1, "r²SCAN": 0.01, "r²SCAN+rVV10": 0.01, "RPBE": 0.0}], "agreement": {"margin": 0.05, "all methods": {"on_each_member's_sign": {"agree": 0, "disagree": 0, "too_close_to_tell": 2}, "on_each_pair's_order": {"agree": 0, "disagree": 0, "too_close_to_tell": 1}}, "HISS against HSE06": {"on_each_member's_sign": {"agree": 0, "disagree": 0, "too_close_to_tell": 2}, "on_each_pair's_order": {"agree": 0, "disagree": 0, "too_close_to_tell": 1}, "mean_difference": 0.07, "mean_absolute_difference_as_percent_of_the_mean_size": null, "mean_absolute_difference_in_changes_between_members_as_percent_of_their_mean_size": null}, "LC-ωPBE against HSE06": {"on_each_member's_sign": {"agree": 0, "disagree": 0, "too_close_to_tell": 2}, "on_each_pair's_order": {"agree": 0, "disagree": 0, "too_close_to_tell": 1}, "mean_difference": 0.07, "mean_absolute_difference_as_percent_of_the_mean_size": null, "mean_absolute_difference_in_changes_between_members_as_percent_of_their_mean_size": null}, "r²SCAN against HSE06": {"on_each_member's_sign": {"agree": 0, "disagree": 0, "too_close_to_tell": 2}, "on_each_pair's_order": {"agree": 0, "disagree": 0, "too_close_to_tell": 1}, "mean_difference": -0.015, "mean_absolute_difference_as_percent_of_the_mean_size": null, "mean_absolute_difference_in_changes_between_members_as_percent_of_their_mean_size": null}, "r²SCAN+rVV10 against HSE06": {"on_each_member's_sign": {"agree": 0, "disagree": 0, "too_close_to_tell": 2}, "on_each_pair's_order": {"agree": 0, "disagree": 0, "too_close_to_tell": 1}, "mean_difference": -0.015, "mean_absolute_difference_as_percent_of_the_mean_size": null, "mean_absolute_difference_in_changes_between_members_as_percent_of_their_mean_size": null}, "RPBE against HSE06": {"on_each_member's_sign": {"agree": 0, "disagree": 0, "too_close_to_tell": 2}, "on_each_pair's_order": {"agree": 0, "disagree": 0, "too_close_to_tell": 1}, "mean_difference": -0.025, "mean_absolute_difference_as_percent_of_the_mean_size": null, "mean_absolute_difference_in_changes_between_members_as_percent_of_their_mean_size": null}}}, {"quantity": "the reverse barrier, in eV", "methods_and_checks": ["Plane-wave PAW DFT, with waves that fade out about a cutoff of 510 eV and end at 561, the one k-point (¼, ¼, ¼) and 0.01 eV of Gaussian smearing. A learned potential proposed each route, and r²SCAN and HSE06 each relaxed its ends and its elastic band, unless a member's note says otherwise. The other hybrids are single points on HSE06's path, and the other functionals on r²SCAN's. Each member has its own lowest route, so the partner atoms can differ, as well as what the series changes. A route has a start and an end. Each is this route's own local minimum, with the reactants or the products side by side, and their lowest form can lie well under it. A site alone was relaxed once from the clean stack's structure, with no search for lower forms. Against 10 measured activation energies of H₂'s reaction with dangling bonds and of the H's loss, with zero-point terms, HSE06 was 0.35 eV off on average (16% of their size). That missed our marks, but beat predicting no change between like cases. The others' mean misses were: HISS 0.36 eV (17%), r²SCAN 0.39 eV (18%). At the Si and Ge of a channel, its barriers counted from H₂ in the gas were on average 0.33 eV too low (21%), and its energies to free an H atom 0.48 eV too high (18%). Some of the measured barriers count from H₂ dissolved in the oxide, which could move that first error by 0.1 eV (6%) either way. Those are all in Si, SiGe, SiC or SiO₂, and no other material's, passivant's or step's energy was checked."], "members": [{"member": "0%: a dangling bond on N, backed by three Ga, with GaN", "note": "In HSE06 and r²SCAN the H that is given off ends bonded to Si230, and not as a free atom. In HSE06 and r²SCAN the start lies under 0.03 eV below the top, and so is hardly a minimum.", "HSE06": 1.19, "HISS": 1.2, "LC-ωPBE": 1.22, "r²SCAN": 1.08, "r²SCAN+rVV10": 1.08, "RPBE": 1.05}, {"member": "25%: a dangling bond on N, backed by three Ga, with Al₀.₂₅Ga₀.₇₅N", "note": "In HSE06 and r²SCAN the H that is given off ends bonded to Si230, and not as a free atom. In HSE06 and r²SCAN the start lies under 0.03 eV below the top, and so is hardly a minimum.", "HSE06": 1.18, "HISS": 1.19, "LC-ωPBE": 1.21, "r²SCAN": 1.07, "r²SCAN+rVV10": 1.06, "RPBE": 1.03}], "agreement": {"margin": 0.05, "all methods": {"on_each_member's_sign": {"agree": 2, "disagree": 0}, "on_each_pair's_order": {"agree": 0, "disagree": 0, "too_close_to_tell": 1}}, "HISS against HSE06": {"on_each_member's_sign": {"agree": 2, "disagree": 0}, "on_each_pair's_order": {"agree": 0, "disagree": 0, "too_close_to_tell": 1}, "mean_difference": 0.01, "mean_absolute_difference_as_percent_of_the_mean_size": 0.8, "mean_absolute_difference_in_changes_between_members_as_percent_of_their_mean_size": null}, "LC-ωPBE against HSE06": {"on_each_member's_sign": {"agree": 2, "disagree": 0}, "on_each_pair's_order": {"agree": 0, "disagree": 0, "too_close_to_tell": 1}, "mean_difference": 0.03, "mean_absolute_difference_as_percent_of_the_mean_size": 2.5, "mean_absolute_difference_in_changes_between_members_as_percent_of_their_mean_size": null}, "r²SCAN against HSE06": {"on_each_member's_sign": {"agree": 2, "disagree": 0}, "on_each_pair's_order": {"agree": 0, "disagree": 0, "too_close_to_tell": 1}, "mean_difference": -0.11, "mean_absolute_difference_as_percent_of_the_mean_size": 9.3, "mean_absolute_difference_in_changes_between_members_as_percent_of_their_mean_size": null}, "r²SCAN+rVV10 against HSE06": {"on_each_member's_sign": {"agree": 2, "disagree": 0}, "on_each_pair's_order": {"agree": 0, "disagree": 0, "too_close_to_tell": 1}, "mean_difference": -0.115, "mean_absolute_difference_as_percent_of_the_mean_size": 9.7, "mean_absolute_difference_in_changes_between_members_as_percent_of_their_mean_size": null}, "RPBE against HSE06": {"on_each_member's_sign": {"agree": 2, "disagree": 0}, "on_each_pair's_order": {"agree": 0, "disagree": 0, "too_close_to_tell": 1}, "mean_difference": -0.145, "mean_absolute_difference_as_percent_of_the_mean_size": 12.2, "mean_absolute_difference_in_changes_between_members_as_percent_of_their_mean_size": null}}}, {"quantity": "the reaction energy, in eV", "methods_and_checks": ["Plane-wave PAW DFT, with waves that fade out about a cutoff of 510 eV and end at 561, the one k-point (¼, ¼, ¼) and 0.01 eV of Gaussian smearing. A learned potential proposed each route, and r²SCAN and HSE06 each relaxed its ends and its elastic band, unless a member's note says otherwise. The other hybrids are single points on HSE06's path, and the other functionals on r²SCAN's. Each member has its own lowest route, so the partner atoms can differ, as well as what the series changes. A route has a start and an end. Each is this route's own local minimum, with the reactants or the products side by side, and their lowest form can lie well under it. A site alone was relaxed once from the clean stack's structure, with no search for lower forms. Against 10 measured activation energies of H₂'s reaction with dangling bonds and of the H's loss, with zero-point terms, HSE06 was 0.35 eV off on average (16% of their size). That missed our marks, but beat predicting no change between like cases. The others' mean misses were: HISS 0.36 eV (17%), r²SCAN 0.39 eV (18%). At the Si and Ge of a channel, its barriers counted from H₂ in the gas were on average 0.33 eV too low (21%), and its energies to free an H atom 0.48 eV too high (18%). Some of the measured barriers count from H₂ dissolved in the oxide, which could move that first error by 0.1 eV (6%) either way. Those are all in Si, SiGe, SiC or SiO₂, and no other material's, passivant's or step's energy was checked."], "members": [{"member": "0%: a dangling bond on N, backed by three Ga, with GaN", "note": "In HSE06 and r²SCAN the H that is given off ends bonded to Si230, and not as a free atom. In HSE06 and r²SCAN the start lies under 0.03 eV below the top, and so is hardly a minimum.", "HSE06": -1.17, "HISS": -1.11, "LC-ωPBE": -1.13, "r²SCAN": -1.07, "r²SCAN+rVV10": -1.07, "RPBE": -1.05}, {"member": "25%: a dangling bond on N, backed by three Ga, with Al₀.₂₅Ga₀.₇₅N", "note": "In HSE06 and r²SCAN the H that is given off ends bonded to Si230, and not as a free atom. In HSE06 and r²SCAN the start lies under 0.03 eV below the top, and so is hardly a minimum.", "HSE06": -1.15, "HISS": -1.09, "LC-ωPBE": -1.11, "r²SCAN": -1.05, "r²SCAN+rVV10": -1.05, "RPBE": -1.03}], "agreement": {"margin": 0.05, "all methods": {"on_each_member's_sign": {"agree": 2, "disagree": 0}, "on_each_pair's_order": {"agree": 0, "disagree": 0, "too_close_to_tell": 1}}, "HISS against HSE06": {"on_each_member's_sign": {"agree": 2, "disagree": 0}, "on_each_pair's_order": {"agree": 0, "disagree": 0, "too_close_to_tell": 1}, "mean_difference": 0.06, "mean_absolute_difference_as_percent_of_the_mean_size": 5.2, "mean_absolute_difference_in_changes_between_members_as_percent_of_their_mean_size": null}, "LC-ωPBE against HSE06": {"on_each_member's_sign": {"agree": 2, "disagree": 0}, "on_each_pair's_order": {"agree": 0, "disagree": 0, "too_close_to_tell": 1}, "mean_difference": 0.04, "mean_absolute_difference_as_percent_of_the_mean_size": 3.4, "mean_absolute_difference_in_changes_between_members_as_percent_of_their_mean_size": null}, "r²SCAN against HSE06": {"on_each_member's_sign": {"agree": 2, "disagree": 0}, "on_each_pair's_order": {"agree": 0, "disagree": 0, "too_close_to_tell": 1}, "mean_difference": 0.1, "mean_absolute_difference_as_percent_of_the_mean_size": 8.6, "mean_absolute_difference_in_changes_between_members_as_percent_of_their_mean_size": null}, "r²SCAN+rVV10 against HSE06": {"on_each_member's_sign": {"agree": 2, "disagree": 0}, "on_each_pair's_order": {"agree": 0, "disagree": 0, "too_close_to_tell": 1}, "mean_difference": 0.1, "mean_absolute_difference_as_percent_of_the_mean_size": 8.6, "mean_absolute_difference_in_changes_between_members_as_percent_of_their_mean_size": null}, "RPBE against HSE06": {"on_each_member's_sign": {"agree": 2, "disagree": 0}, "on_each_pair's_order": {"agree": 0, "disagree": 0, "too_close_to_tell": 1}, "mean_difference": 0.12, "mean_absolute_difference_as_percent_of_the_mean_size": 10.3, "mean_absolute_difference_in_changes_between_members_as_percent_of_their_mean_size": null}}}, {"quantity": "the top's height over the separated reactants, with the site neutral, any molecule in the gas and any carrier at the band edge of the material that each member names, in eV", "methods_and_checks": ["Plane-wave PAW DFT, with waves that fade out about a cutoff of 510 eV and end at 561, the one k-point (¼, ¼, ¼) and 0.01 eV of Gaussian smearing. A learned potential proposed each route, and r²SCAN and HSE06 each relaxed its ends and its elastic band, unless a member's note says otherwise. The other hybrids are single points on HSE06's path, and the other functionals on r²SCAN's. Each member has its own lowest route, so the partner atoms can differ, as well as what the series changes. A route has a start and an end. Each is this route's own local minimum, with the reactants or the products side by side, and their lowest form can lie well under it. A site alone was relaxed once from the clean stack's structure, with no search for lower forms. Against 10 measured activation energies of H₂'s reaction with dangling bonds and of the H's loss, with zero-point terms, HSE06 was 0.35 eV off on average (16% of their size). That missed our marks, but beat predicting no change between like cases. The others' mean misses were: HISS 0.36 eV (17%), r²SCAN 0.39 eV (18%). At the Si and Ge of a channel, its barriers counted from H₂ in the gas were on average 0.33 eV too low (21%), and its energies to free an H atom 0.48 eV too high (18%). Some of the measured barriers count from H₂ dissolved in the oxide, which could move that first error by 0.1 eV (6%) either way. Those are all in Si, SiGe, SiC or SiO₂, and no other material's, passivant's or step's energy was checked."], "members": [{"member": "0%: a dangling bond on N, backed by three Ga, with GaN", "note": "In HSE06 and r²SCAN the H that is given off ends bonded to Si230, and not as a free atom. In HSE06 and r²SCAN the start lies under 0.03 eV below the top, and so is hardly a minimum.", "HSE06": 0.83, "HISS": 0.84, "LC-ωPBE": 0.86, "r²SCAN": 0.79, "r²SCAN+rVV10": 0.68, "RPBE": 1.2}, {"member": "25%: a dangling bond on N, backed by three Ga, with Al₀.₂₅Ga₀.₇₅N", "note": "In HSE06 and r²SCAN the H that is given off ends bonded to Si230, and not as a free atom. In HSE06 and r²SCAN the start lies under 0.03 eV below the top, and so is hardly a minimum.", "HSE06": 0.84, "HISS": 0.85, "LC-ωPBE": 0.87, "r²SCAN": 0.8, "r²SCAN+rVV10": 0.68, "RPBE": 1.2}], "agreement": {"margin": 0.05, "all methods": {"on_each_member's_sign": {"agree": 2, "disagree": 0}, "on_each_pair's_order": {"agree": 0, "disagree": 0, "too_close_to_tell": 1}}, "HISS against HSE06": {"on_each_member's_sign": {"agree": 2, "disagree": 0}, "on_each_pair's_order": {"agree": 0, "disagree": 0, "too_close_to_tell": 1}, "mean_difference": 0.01, "mean_absolute_difference_as_percent_of_the_mean_size": 1.2, "mean_absolute_difference_in_changes_between_members_as_percent_of_their_mean_size": null}, "LC-ωPBE against HSE06": {"on_each_member's_sign": {"agree": 2, "disagree": 0}, "on_each_pair's_order": {"agree": 0, "disagree": 0, "too_close_to_tell": 1}, "mean_difference": 0.03, "mean_absolute_difference_as_percent_of_the_mean_size": 3.6, "mean_absolute_difference_in_changes_between_members_as_percent_of_their_mean_size": null}, "r²SCAN against HSE06": {"on_each_member's_sign": {"agree": 2, "disagree": 0}, "on_each_pair's_order": {"agree": 0, "disagree": 0, "too_close_to_tell": 1}, "mean_difference": -0.04, "mean_absolute_difference_as_percent_of_the_mean_size": 4.8, "mean_absolute_difference_in_changes_between_members_as_percent_of_their_mean_size": null}, "r²SCAN+rVV10 against HSE06": {"on_each_member's_sign": {"agree": 2, "disagree": 0}, "on_each_pair's_order": {"agree": 0, "disagree": 0, "too_close_to_tell": 1}, "mean_difference": -0.155, "mean_absolute_difference_as_percent_of_the_mean_size": 18.6, "mean_absolute_difference_in_changes_between_members_as_percent_of_their_mean_size": null}, "RPBE against HSE06": {"on_each_member's_sign": {"agree": 2, "disagree": 0}, "on_each_pair's_order": {"agree": 0, "disagree": 0, "too_close_to_tell": 1}, "mean_difference": 0.365, "mean_absolute_difference_as_percent_of_the_mean_size": 43.7, "mean_absolute_difference_in_changes_between_members_as_percent_of_their_mean_size": null}}}, {"quantity": "the reaction energy between the separated reactants and products, in eV", "methods_and_checks": ["Plane-wave PAW DFT, with waves that fade out about a cutoff of 510 eV and end at 561, the one k-point (¼, ¼, ¼) and 0.01 eV of Gaussian smearing. A learned potential proposed each route, and r²SCAN and HSE06 each relaxed its ends and its elastic band, unless a member's note says otherwise. The other hybrids are single points on HSE06's path, and the other functionals on r²SCAN's. Each member has its own lowest route, so the partner atoms can differ, as well as what the series changes. A route has a start and an end. Each is this route's own local minimum, with the reactants or the products side by side, and their lowest form can lie well under it. A site alone was relaxed once from the clean stack's structure, with no search for lower forms. Against 10 measured activation energies of H₂'s reaction with dangling bonds and of the H's loss, with zero-point terms, HSE06 was 0.35 eV off on average (16% of their size). That missed our marks, but beat predicting no change between like cases. The others' mean misses were: HISS 0.36 eV (17%), r²SCAN 0.39 eV (18%). At the Si and Ge of a channel, its barriers counted from H₂ in the gas were on average 0.33 eV too low (21%), and its energies to free an H atom 0.48 eV too high (18%). Some of the measured barriers count from H₂ dissolved in the oxide, which could move that first error by 0.1 eV (6%) either way. Those are all in Si, SiGe, SiC or SiO₂, and no other material's, passivant's or step's energy was checked."], "members": [{"member": "0%: a dangling bond on N, backed by three Ga, with GaN", "note": "In HSE06 and r²SCAN the H that is given off ends bonded to Si230, and not as a free atom. In HSE06 and r²SCAN the start lies under 0.03 eV below the top, and so is hardly a minimum.", "HSE06": -0.21, "HISS": -0.3, "LC-ωPBE": -0.37, "r²SCAN": 0.05, "r²SCAN+rVV10": 0.01, "RPBE": 0.29}, {"member": "25%: a dangling bond on N, backed by three Ga, with Al₀.₂₅Ga₀.₇₅N", "note": "In HSE06 and r²SCAN the H that is given off ends bonded to Si230, and not as a free atom. In HSE06 and r²SCAN the start lies under 0.03 eV below the top, and so is hardly a minimum.", "HSE06": -0.2, "HISS": -0.29, "LC-ωPBE": -0.36, "r²SCAN": 0.07, "r²SCAN+rVV10": 0.03, "RPBE": 0.31}], "agreement": {"margin": 0.05, "all methods": {"on_each_member's_sign": {"agree": 0, "disagree": 2}, "on_each_pair's_order": {"agree": 0, "disagree": 0, "too_close_to_tell": 1}}, "HISS against HSE06": {"on_each_member's_sign": {"agree": 2, "disagree": 0}, "on_each_pair's_order": {"agree": 0, "disagree": 0, "too_close_to_tell": 1}, "mean_difference": -0.09, "mean_absolute_difference_as_percent_of_the_mean_size": 43.9, "mean_absolute_difference_in_changes_between_members_as_percent_of_their_mean_size": null}, "LC-ωPBE against HSE06": {"on_each_member's_sign": {"agree": 2, "disagree": 0}, "on_each_pair's_order": {"agree": 0, "disagree": 0, "too_close_to_tell": 1}, "mean_difference": -0.16, "mean_absolute_difference_as_percent_of_the_mean_size": 78.0, "mean_absolute_difference_in_changes_between_members_as_percent_of_their_mean_size": null}, "r²SCAN against HSE06": {"on_each_member's_sign": {"agree": 0, "disagree": 1, "too_close_to_tell": 1}, "on_each_pair's_order": {"agree": 0, "disagree": 0, "too_close_to_tell": 1}, "mean_difference": 0.265, "mean_absolute_difference_as_percent_of_the_mean_size": 129.3, "mean_absolute_difference_in_changes_between_members_as_percent_of_their_mean_size": null}, "r²SCAN+rVV10 against HSE06": {"on_each_member's_sign": {"agree": 0, "disagree": 0, "too_close_to_tell": 2}, "on_each_pair's_order": {"agree": 0, "disagree": 0, "too_close_to_tell": 1}, "mean_difference": 0.225, "mean_absolute_difference_as_percent_of_the_mean_size": 109.8, "mean_absolute_difference_in_changes_between_members_as_percent_of_their_mean_size": null}, "RPBE against HSE06": {"on_each_member's_sign": {"agree": 0, "disagree": 2}, "on_each_pair's_order": {"agree": 0, "disagree": 0, "too_close_to_tell": 1}, "mean_difference": 0.505, "mean_absolute_difference_as_percent_of_the_mean_size": 246.3, "mean_absolute_difference_in_changes_between_members_as_percent_of_their_mean_size": null}}}]}